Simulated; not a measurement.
{"formula": "Tl2GaVCl6", "space_group": "P-1", "property": "refractive index and optical absorption", "method": {"name": "r²SCAN+U+rVV10 by independent particles, moved to HSE06's gap, without excitons, local fields, phonons or spin–orbit coupling", "program": "dft", "known_error": "We have no test on magnets, and in our tests on 54 other crystals with direct gaps over 1.2 eV, it missed the refractive index measured below the gap by 3% on average."}, "notes": ["In a magnet one shift for all transitions is crude, and those within an ion's own shell, which colour many such crystals, are missing. If p, d or f levels of Tl form a band edge, spin–orbit coupling mixes them, which can brighten a weak or forbidden transition, though not one that parity forbids, and can shrink the spread between polarisations.", "HSE06 can hold up moments and open a false gap in a compound that is really a metal, as many with one d electron or a mixed valence are.", "The onsets share the error of HSE06's gap. In our tests on 44 magnetic insulators of 3d metals, HSE06 missed the measured gap, mostly an edge of absorption, by 0.7 eV on average, and was usually too wide.", "The remaining notes are on the crystal's structure and ground state.", "The crystal's structure is within 0.1 Å of space group R-3.", "In our tests on five chlorides and bromides, the gap in r²SCAN with a U was up to 1.5 eV too narrow.", "r²SCAN+U+rVV10 can choose the wrong magnetic order, or give one to a crystal that really has none.", "With a U, an order of the d orbitals can distort a crystal far more than it really does."], "values": {"refractive_index_at_long_wavelengths": 2.12, "electronic_permittivity": 4.49, "refractive_index_at_589_nm": 2.36, "refractive_index_at_589_nm_by_polarisation": {"at 37° from b": 2.2, "at 54° from b": 2.4, "at 26° from a": 2.48}, "birefringence_at_long_wavelengths": 0.068, "birefringence_at_589_nm": 0.281, "abbe_number": null, "onset_of_direct_absorption_at_1_per_μm_eV": 2.13, "onset_above_band_gap_eV": 0.06, "onset_of_direct_absorption_at_10_per_μm_eV": 3.48, "direct_absorption_at_589_nm_per_μm": 0.53, "efficiency_of_an_ideal_solar_cell_0.5_μm_thick_by_direct_absorption_percent": 16.2}, "structure": {"cell": {"a": 6.926, "b": 6.973, "c": 6.982, "alpha": 65.05, "beta": 65.43, "gamma": 65.09}, "sites": [["Tl", "2i", 0.249, 0.2499, 0.2524], ["Ga", "1a", 0, 0, 0], ["V", "1h", 0.5, 0.5, 0.5], ["Cl", "2i", 0.1972, 0.3453, 0.6993], ["Cl", "2i", 0.2924, 0.8025, 0.6539], ["Cl", "2i", 0.3499, 0.7048, 0.1944]], "relaxed_in": "r²SCAN+U+rVV10 (U = 1 eV on V)", "starting_structure": "a calculated one from the Alexandria database"}, "ground_state": {"method": "r²SCAN+U+rVV10", "program": "dft", "energy_above_hull_meV_per_atom": 128, "magnetic_order": "antiferromagnetic"}, "notes_on_the_results": {"notes": ["Every transition is moved up by 0.93 eV, which makes the least direct gap 2.07 eV, as in HSE06. That is also its band gap.", "The transition across r²SCAN+U+rVV10's least direct gap is weak: its Kane energy 2|p|²/m is 0.11 eV, as a mean over polarisations. No transition at that point up to 3.0 eV higher has a mean Kane energy of 1 eV.", "Some polarisation reaches 1 per μm at 2.09 eV, and at 2.59 eV all of them do, a spread of 0.50 eV. The first polarisation lies at 8° from a and the last at 28° from b, 72° apart.", "Up to 9 eV, the mean ε₂, smoothed by 0.1 eV, has peaks of 1.1 at 2.3 eV, 4.0 at 3.9 eV, 2.6 at 4.7 eV and 7.5 at 7.1 eV.", "Light of 589 nm lies above the direct gap, so the index there is the real part of a complex one, which we haven't tested and which can change fast with the wavelength. The mean index doesn't rise from 656 nm to 486, where it is 2.25 and 2.15, so it has no Abbe number.", "Sunlight (AM1.5G) offers 13.1 mA/cm² above the band gap of 2.07 eV, of which a film 500 nm thick on a mirror, with no reflection at its front, absorbs 10.0. With only the radiative loss of a perfect absorber with that gap, a film's efficiency would be 16.2%.", "The remaining notes are on the crystal's structure and ground state.", "The crystal's relaxation began in space group R-3 with 10 atoms in the primitive cell, and didn't keep that symmetry."]}, "run_times": {"this_property": ["HSE06 single point with band energies (20 atoms, 18 k-points, bands at 8 k-points, spin-polarised): 35 s on 32 vCPUs (AMD EPYC).", "r²SCAN+U+rVV10 single point with independent-particle optics (20 atoms, 72 k-points, 36-point k-mesh for the optics, 200 bands, k·p interpolation between the k-points, spin-polarised): 1.9 min on 16 vCPUs (Intel Xeon).", "r²SCAN+U+rVV10 single point with independent-particle optics (20 atoms, 72 k-points, 1 k-point for the optics, 41 empty bands, spin-polarised): 69 s on 16 vCPUs (Intel Xeon).", "Together these used 68 vCPU-minutes."]}}